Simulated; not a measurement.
{"formula": "Pd5Pt4Ge4", "space_group": "I4/m", "property": "orbital make-up of the electronic states", "method": {"name": "r²SCAN, with Löwdin's projections of the states", "program": "our DFT code", "known_error": "In our tests on 61 crystals, our DFT code and VASP agreed within 0.05 eV on a centre and 1 point on a share nine times in ten, but another choice of orbitals often changes a share by 10 to 60% of itself, and typically moves a centre by 0.1 eV, or by 0.3 for an early metal's d and 0.7 for a metal's p."}, "notes": ["Our DFT code projects the states on free atoms' orbitals, made orthogonal by Löwdin's method, and our own script averages over energy, so counts and shares are approximate.", "A shell's centre is the mean energy of the middle 80% of its filled states, over all its element's atoms, and its marks are the means around their 10% and 90% points. Its count includes its share of the bonds, so a formally empty shell has one too.", "Energies are from the Fermi level, and states are counted down to −12 eV, or −17 for Ge 4s and Ge 4p. A shell may have gaps between its marks, so its centre is a mean and needn't be a level. Weight in a distant band can pull a mark far out, and the centre too.", "Densities of states are of both spins, and are converged to about 5%, except beside narrow peaks and in dips. Those at the Fermi level are averaged over about 0.1 eV, so beside a steep edge they take in its tail.", "The rest of the states lies in shells that aren't named, such as most elements' outer s, or in no orbital, as between the atoms. Most metals' empty p shells aren't projected on, so their neighbours' counts and shares take in part of that weight.", "These states are calculated without spin–orbit coupling, which would split Pt 5d."], "structure": {"cell": {"a": 10.044, "c": 3.941}, "sites": [["Pd", "2a", 0, 0, 0], ["Pd", "8h", 0.311, 0.3809, 0], ["Pt", "8h", 0.1103, 0.5984, 0], ["Ge", "8h", 0.0798, 0.2398, 0]], "relaxed_in": "r²SCAN", "starting_structure": "a calculated one from the Alexandria database"}, "values": {"filled_shells": {"Pd 4d": {"electrons_per_atom": 9.3, "centre_eV": -3.18, "lower_mark_eV": -5.3, "upper_mark_eV": -1.5}, "Pt 5d": {"electrons_per_atom": 9.0, "centre_eV": -3.67, "lower_mark_eV": -6.1, "upper_mark_eV": -1.3}, "Ge 4s": {"electrons_per_atom": 1.4, "centre_eV": -9.76, "lower_mark_eV": -11.3, "upper_mark_eV": -2.9}, "Ge 4p": {"electrons_per_atom": 2.7, "centre_eV": -4.74, "lower_mark_eV": -6.9, "upper_mark_eV": -1.1}}, "states_at_the_fermi_level_per_eV_per_atom": 0.27, "mean_states_per_eV_per_atom_in_ranges_from_the_fermi_level": {"−1.5 to 0 eV": 0.59, "−0.3 to 0 eV": 0.35, "0 to 0.3 eV": 0.27, "0 to 1.5 eV": 0.35}, "shares_at_the_fermi_level_percent": {"Pd 4d": 29, "Ge 4p": 28, "Pt 5d": 25, "Ge 4s": 6, "the rest": 12}, "states_at_the_fermi_level_per_eV_per_atom_of_its_element": {"Pd 4d": 0.21, "Pt 5d": 0.22, "Ge 4s": 0.054, "Ge 4p": 0.25}}, "ground_state": {"method": "r²SCAN", "program": "our DFT code", "energy_above_hull_meV_per_atom": 51, "magnetic_order": "none"}, "notes_on_the_results": {"notes": ["Within 1.5 eV of the Fermi level the density of states, per eV and atom and averaged over about 0.1 eV, is highest (1.26) at the lower end of that range. Within 1.5 eV of the Fermi level it is lowest (0.25) at +0.30 eV."]}, "run_times": {"this_property": ["Our DFT code, r²SCAN single point with density of states (13 atoms, 10×10×10 k-mesh, 18×18×18 k-mesh for the density of states): 1.9 min on 16 vCPUs (Intel Xeon)."]}}